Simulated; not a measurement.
{"formula": "La4Cu5Sb8", "space_group": "P4mm", "property": "electric field gradients and quadrupole couplings", "method": {"name": "r²SCAN", "program": "dft", "known_error": "In our tests on 74 crystals, 83 quadrupole couplings of various elements lay typically 10% from the measured ones, and within 25% four times in five, though small ones can be far off."}, "notes": ["Spin–orbit coupling is left out, which can move the gradients at and beside Sb. In our tests it moved some heavy elements' by next to nothing, and Bi's in Bi₂Se₃ by over half."], "caution": "Some of these results are doubtful; see the notes after them.", "structure": {"cell": {"a": 4.421, "c": 21.077}, "sites": [["La", "1a", 0, 0, 0], ["La", "1a", 0, 0, 0.4885], ["La", "1b", 0.5, 0.5, 0.2434], ["La", "1b", 0.5, 0.5, 0.7415], ["Cu", "1a", 0, 0, 0.8017], ["Cu", "2c", 0.5, 0, 0.1197], ["Cu", "2c", 0.5, 0, 0.615], ["Sb", "1a", 0, 0, 0.1906], ["Sb", "1a", 0, 0, 0.683], ["Sb", "1b", 0.5, 0.5, 0.0475], ["Sb", "1b", 0.5, 0.5, 0.5439], ["Sb", "2c", 0.5, 0, 0.3666], ["Sb", "2c", 0.5, 0, 0.8722]], "relaxed_in": "r²SCAN", "starting_structure": "a calculated one from the Materials Project"}, "values": {"sites": null}, "ground_state": {"method": "r²SCAN", "program": "dft", "energy_above_hull_meV_per_atom": 25, "magnetic_order": "none"}, "notes_on_the_results": {"notes": ["The gradients are for atoms at rest. Vzz is the tensor's principal value of largest size, in 10²¹ V/m², and η its asymmetry. C_Q is the size of eQVzz/h, for ⁶³Cu, which has spin 3/2 and Q = −220 mb (Stone, IAEA, INDC(NDS)-0833, 2021). A site's number counts its element's sites in the structure's order. None is given as a value, since a gradient at Cu didn't settle.", "The gradient at Cu1 didn't settle, since its Vzz of about −0.70 changes by 0.18 on a coarser mesh of k-points.", "At Cu2, Vzz = +0.45 at right angles to c and η = 0.05, so ⁶³Cu has C_Q = 2.42 MHz and its NQR line at 1.21 MHz.", "At Cu3, Vzz = +1.45 at right angles to c and η = 0.05, so ⁶³Cu has C_Q = 7.72 MHz and its NQR line at 3.86 MHz.", "By Löwdin's projections, Cu2's d orbitals hold 9.78 electrons, and dxy + dx²−y² − (dxz + dyz)/2 − dz² is −0.01, with z along the axis of Vzz; Cu3's d orbitals hold 9.78 electrons, and dxy + dx²−y² − (dxz + dyz)/2 − dz² is 0.00, with z along the axis of Vzz. These counts move charge from anions to cations, so they compare only between sites with like neighbours, and to about 0.03 electron. A positive imbalance makes Vzz more positive, but uneven p orbitals, which aren't counted, often outweigh it.", "Vzz at other sites: La1 +3.85, La2 +0.80, La3 +0.86, La4 +2.28, Sb1 +1.64, Sb2 +5.25, Sb3 +0.89, Sb4 +2.11, Sb5 −41.6, Sb6 −29.2.", "At another element's site that isn't called unsure, a coarser mesh of k-points may change the gradient by up to a quarter, or by 0.04 × 10²¹ V/m² where it is small."]}, "run_times": {"this_property": ["r²SCAN single point with electric field gradients, 2 runs (17 atoms): 20 s (256 k-points) and 67 s (484 k-points) on 16 vCPUs.", "r²SCAN single point (17 atoms, 256 k-points): 79 s on 16 vCPUs (Intel Xeon).", "Together these used 44 vCPU-minutes."]}}